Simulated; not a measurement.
{"formula": "CsAu2F7", "space_group": "C2/c", "property": "point defect", "of": {"defect": "S on F's site", "site": ["F", "4e", 0, 0.6805, 0.25]}, "method": {"name": "r²SCAN supercell at one k-point, searched from several starting structures in PBEsol, corrected for its size, and set against HSE06's band edges", "program": "VASP 6.6.1, with our DFT code for the band edges and the permittivity, our DFT code for the search for higher spins, and pydefect 0.10.1 for the correction", "known_error": "Twenty-four acceptors' levels were 0.26 eV from measured ones on average, and mostly too deep; formation energies were 0.5 eV off for Schottky and Frenkel pairs, nearly all in halides, and a like calculation of neutral oxygen vacancies was 0.8 eV off."}, "notes": ["F₂ is taken as no richer than at 1000 K and 1 bar, and all else is at 0 K.", "The remaining notes are on the crystal's structure and ground state.", "In our tests on compounds of Rh, Ir, Pd, Pt or Au with oxygen or a halogen, the gap in r²SCAN was typically 30 to 50% narrower than HSE06's, which may itself be too wide.", "With spin–orbit coupling a gap in r²SCAN is usually too narrow, so it needn't be nearer the real one than the gap without."], "caution": "Some of these results are doubtful; see the notes after them.", "values": {"host_band_gap_eV": 4.01, "stable_charges": [1, 0, -1], "transition_levels": [{"charges": "+1/0", "above_valence_band_eV": 1.86, "below_conduction_band_eV": 2.15}, {"charges": "0/-1", "above_valence_band_eV": 3.22, "below_conduction_band_eV": 0.79}], "formation_energy_with_fermi_level_at_valence_band_top_eV": {"+1": null, "0": 4.7, "-1": 7.92}, "formation_energy_with_fermi_level_in_mid_gap_eV": 4.7, "growth_for_these_energies": {"favours_the_defect": "most", "chemical_potentials_from_elements_at_0_K_eV": {"S": -4.35, "F": -1.51}, "in_equilibrium_with": ["solid CsAuF₄ from the Materials Project", "solid Au₃F₈ from the Materials Project", "solid SF₆ from the Materials Project"]}, "unpaired_electrons": {"+1": null, "0": 1, "-1": 0}, "capture_of_a_carrier": {"charge_before": -1, "captures": "hole", "zero_phonon_line_eV": 3.22, "relaxation_energy_eV": 0.49, "mean_phonon_energy_meV": 38, "huang_rhys_factor": null, "classical_barrier_to_nonradiative_capture_eV": null, "emission_peak_if_radiative_eV": 2.73, "emission_width_at_300_K_eV": 0.41}}, "structure": {"cell": {"a": 11.452, "b": 10.803, "c": 7.464, "beta": 125.14}, "sites": [["Cs", "4e", 0, 0.193, 0.25], ["Au", "8f", 0.1868, 0.3999, 0.8533], ["F", "4e", 0, 0.6805, 0.25], ["F", "8f", 0.1322, 0.0333, 0.0486], ["F", "8f", 0.1421, 0.453, 0.4478], ["F", "8f", 0.2328, 0.2509, 0.7628]], "relaxed_in": "r²SCAN", "starting_structure": "a calculated one from the Materials Project"}, "ground_state": {"method": "r²SCAN", "program": "our DFT code", "energy_above_hull_meV_per_atom": 0, "magnetic_order": "none"}, "notes_on_the_results": {"notes": ["Charges from +1 to −1 were calculated, in a supercell of 80 atoms whose images lie 11.5 Å apart. There, at one mean-value k-point, away from Γ, VASP relaxed twelve defect structures with PBEsol, and then, with r²SCAN, the best at each charge that the defect held. A relaxation stops, often at its first step in the second functional, once it is predicted to gain under 4 meV more in the first or 8 meV in the second, and that gain is counted. One that runs out of steps may have up to 50 meV left. The size correction (after Kumagai and Oba) uses a static permittivity of 4.0 to 5.3 by axis. Of the two sites on which it settled, it is on the one that is lowest at a charge of −1, by 0.74 eV in PBEsol. Its other charges were started only there, and on another site its levels may differ. Of the four sites that F has, only three were calculated.", "Aligned by the mean electrostatic potential, HSE06's valence-band top lies 1.06 eV below r²SCAN's, and its conduction-band bottom 0.64 eV above r²SCAN's, whose gap is 2.30 eV with the supercell's settings. These values leave out spin–orbit coupling, which narrows the ground state's gap by 0.13 eV. Unless it is said below, a deep level stays put while those edges move, so its depth changes by that edge's shift.", "At a charge of −1, it has 2 Au at 2.24 Å, where F had 2 Au at 2.01 Å, and lies 0.4 Å off the site. At a charge of 0, with one unpaired electron and 65% of the atoms' spin on one S, it has 2 Au at 2.20 Å, where F had 2 Au at 2.01 Å, and lies 0.3 Å off the site. At a charge of +1, it has 1 F at 1.60 Å, where F had 2 Au at 2.01 Å (of which 2 Au are now 2.21 to 2.26 Å away), and lies 0.5 Å off the site, and one F atom has moved 2.0 Å towards the defect's site.", "Where a closed shell's last filled and first empty orbitals lay close in energy and were at least partly localised, our DFT code relaxed it in r²SCAN both without spin and as a triplet. For the charge of −1, where they lay 0.07 eV apart, the triplet puts an electron into the conduction band, and so isn't counted as a state of the defect; its total energy is 0.61 eV higher than the closed shell's. No state with opposed spins and no net moment was sought.", "At a charge of −1 the defect can capture a hole from the valence-band top, which frees 3.22 eV. The atoms then move, by 4.0 amu^½ Å in mass-weighted distance, and give 0.49 eV to phonons, so the emission peaks at 2.73 eV. Of that relaxation, 0.30 eV is the correction for the cell's size, mostly for the ions' polarisation beyond it. The motion and its forces are only those within the cell. By the forces that set off that motion, the phonons' mean energy is 38 meV. That makes the band 0.32 eV wide at half its height in the cold, and 0.41 eV at 300 K. The classical barrier to capture and the Huang–Rhys factor are too sensitive to the small forces that were left on the initial structure to be given. Any error in HSE06's gap passes into these energies. Stiff modes rule the phonons' mean energy, so a Huang–Rhys factor made from it would be a lower bound. The hole is taken from its band's edge, though by this method it first traps itself in this crystal, by 0.80 eV, which would lower the zero-phonon line by as much. In our tests in GaN, this method's emission peaks were 0.15 to 0.9 eV too low.", "At a charge of +1 at least one starting structure didn't settle, or rearranged the whole cell, and is left out. It didn't settle on every site, so a lower one may have been missed.", "By this method, the last electron at a charge of −1 is bound hardly more deeply, if at all, than one that traps itself in the perfect crystal, which gains 0.93 eV with its self-interaction avoided. So it may belong or pass to the host, and that charge may not be stable. Only the nearest neighbours are listed, so longer bonds may be left out. HSE06 often makes so wide a gap too narrow, by a few tenths of an eV or, in the widest, by over 2 eV, so levels may lie further from one edge or both than is given, and one just inside the true gap may be missed. The edges' error also passes into the formation energies of charged states, and of those with a shallow or localised carrier.", "With two or more holes, this defect may have a lower structure than the search found, since the atoms around it can then bond or move in more ways than were tried. So the values that this is likeliest to change aren't given, and the others are for the structures that were found."]}, "run_times": {"this_property": ["Our DFT code, r²SCAN single point (20 atoms, 3×3×3 k-mesh): 12 s on 4 vCPUs (Intel Xeon).", "Our DFT code, HSE06 single point with band energies (20 atoms, 3×3×3 k-mesh, bands at 6 k-points): 2.6 min on 16 vCPUs (AMD EPYC).", "Our DFT code, r²SCAN single point with band energies (20 atoms, 48 k-points, bands at 4 k-points): 27 s on 4 vCPUs (Intel Xeon).", "Our DFT code, r²SCAN DFPT Γ-point phonons, permittivity and Born charges with their ground state (20 atoms, 45 k-points, further k-points of its own for the field's response): 76 s on 16 vCPUs (AMD EPYC).", "pydefect, finite-size charge corrections, 12 runs: 2 to 4 s each on 4 vCPUs, summing to 28 s.", "Our DFT code, r²SCAN relaxation of a supercell's atoms, to compare its spins, 2 runs (80 atoms, 1 k-point): 2.0 min (3 steps) and 11 min (spin-polarised, 7 steps) on 4 vCPUs (Intel Xeon).", "Its runs, timed or not, include those on the perfect crystal, and any on an element, but not those behind its hull of competing phases."]}}